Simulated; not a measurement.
{"title": "Infrared bands before and after a step. BH₃(g) → BH₂* + H*, at the two atoms of one dimer (bare Ge and bare Ge) on Si(001)-2×1", "sort": "dissociative adsorption", "process": "epitaxy on Si from the vapour, or its doping, pretreatment or contamination", "equation": "BH₃(g) → BH₂* + H*", "surface": "Si(001)-2×1: rows of dimers, eight to a cell. It is clean. The site is the two atoms of one dimer (Ge and Ge), which are bare. In the equation, * marks a group on the surface.", "molecules": ["borane"], "series": [{"series": "dissociative adsorption, as the site's atoms change (reaction: BH₃(g) → BH₂* + H*; crystal: Si; face: (001)-2×1; cover of the other sites: none; site: the two atoms of one dimer)", "what_changes": "the site's atoms", "here": "at the two atoms of one dimer (bare Ge and bare Ge)"}, {"series": "dissociative adsorption, as the reaction changes (crystal: Si; face: (001)-2×1; cover of the other sites: none; at the two atoms of one dimer (bare Ge and bare Ge))", "what_changes": "the reaction", "here": "BH₃(g) → BH₂* + H*"}, {"series": "dissociative adsorption, as the crystal changes (reaction: BH₃(g) → BH₂* + H*; face: (001)-2×1; cover of the other sites: none; strain: that of growth on Si; at the two atoms of one dimer (bare Ge and bare Ge))", "what_changes": "the crystal", "here": "Si"}, {"series": "dissociative adsorption, as the cover of the other sites changes (reaction: BH₃(g) → BH₂* + H*; crystal: Si; face: (001)-2×1; at the two atoms of one dimer (bare Ge and bare Ge))", "what_changes": "the cover of the other sites", "here": "none"}, {"series": "dissociative adsorption, as the site changes (reaction: BH₃(g) → BH₂* + H*; crystal: Si; face: (001)-2×1; cover of the other sites: none; site's atoms: Ge and Ge)", "what_changes": "the site", "here": "at the two atoms of one dimer (bare Ge and bare Ge)"}], "method": {"structures": "The slab has 7 atomic layers, and was built at the bulk's r²SCAN+rVV10 lattice constants. Its lowest two layers are held, as is the underside's ending of H. The top's reconstruction and cover were chosen, and weren't tested against others. A learned potential (or in a few steps a rule) proposed the step's product, and r²SCAN+rVV10 in our DFT code relaxed it and the surface before the step. Lower forms may exist. The periodic cell is 15.37 by 15.37 Å at 90°, with about 10 Å of vacuum along z. For this record each method relaxed all but the 64 held atoms again, in that same cell, by our quasi-Newton optimiser on VASP's forces, to 0.015 eV/Å unless a doubt says otherwise.", "dft": "Plane-wave PAW DFT in VASP 6.6.1, with a cutoff of 520 eV, the single k-point (0.25, 0.25), Gaussian smearing of 0.02 eV, a dipole correction, and no spin unless a note says so. A value is r²SCAN+rVV10's unless it names another method.", "vibrations": "Each method's force constants are from central differences of its forces, at ±0.03 Å, or ±0.015 Å for an H on C, N, O, F or another H. Only the atoms whose positions are listed move: the added and the reacting groups, some other groups whose bond to H the step stretches, shortens or turns, and some of the atoms that hold them. The others are held in place, and atoms that a translation of the slab relates share their constants.", "bands": "A band gathers nearby modes with one assignment, and gives their summed intensity and their mean wavenumber, weighted by the intensities of r²SCAN+rVV10's modes. Another method's modes, and those with every moving H replaced by D, are matched by overlap, and left out where that is poor. Modes under 300 cm⁻¹ aren't given, nor the slab's own, nor most that are dark because like groups move out of phase. A band's coupling is the kinetic energy that the held neighbours would have as free masses, as a share of its own. It's stated from 4%, where the band is less sure, and the band is left out from 8%, or from 30% for a ligand's own motion. Some that are given still lie among the slab's own phonons, and would mix with them.", "assignments": "Our code makes the assignments, by each bond's share of the potential energy and the bends' kinetic energies. Shares are rough for bends, and for bonds in a ring or a bridge, so a name with a share under half is unsure too. “On” lists a group's bonded neighbours, and a dash says nothing of a bond's order. Symmetric and antisymmetric compare a bridge's bonds to like atoms, and otherwise the like bonds of the atom that is named first. A force constant is the Cartesian one between the bond's two atoms, along the bond, and not a valence one.", "intensities": "An intensity is the usual double-harmonic one, per mole of cells, for only the named directions of the field. The normal one is from the slope of the whole cell's dipole, so it includes the slab's screening, and is that for a field in the vacuum. That slope is found from the forces in fields of ±0.1 V/Å. The in-plane one sums both directions, from PBEsol's Born charges by perturbation theory, with no dipole correction. These are rough on so few k-points, and what their sum misses zero by is taken off the slab's own heavy atoms. ", "anharmonicity": "“With anharmonicity” is an estimate for stretches of H, which takes each bond as a Morse oscillator whose exponent is from DFT's forces at ±0.06 Å, with one exponent for all of a carbon's H. It's rough for hydrogen-bonded groups."}, "known_errors": ["Against 31 measured bands of groups on semiconductors, r²SCAN+rVV10's wavenumbers (with anharmonicity for stretches of H, and otherwise harmonic) are a median 0.6% off, or 12 cm⁻¹, with 12 too high. 30 are within 6%, and the worst is 7% off. Of 23 differences of 20 cm⁻¹ or more between like bands, 23 have the right sign, and their median error is 30%. That passed our marks, which were a median of 2.5%, nine in ten within 6%, four signs in five, and differences to 50%.", "Intensities weren't checked on surfaces. In 21 measured bands of 8 small gases, r²SCAN+rVV10's are a median 18% off, and lie between 0.7 and 1.6 times the measured ones, which are themselves unsure by 10 to 20%.", "On 10 structures, letting one more shell of atoms move moved the bands above 1200 cm⁻¹ by a median of under 0.1% (at most 0.9%), and moved or split the lower ones by a median 0.7% (at most 7.4%). The former's intensities of over 10 km/mol changed by a median of under 1% (at most 87%).", "On 10 structures, a cutoff of 800 eV with finer grids (or on a metal a finer k-mesh and semicore shells) moved the bands above 1200 cm⁻¹ by a median 0.4% (at most 0.9%), and moved or split the lower ones by a median 0.2% (at most 2.1%). The former's intensities of over 10 km/mol changed by a median 3% (at most 25%).", "Wavenumbers are unscaled, and are for this one structure at rest, with its periodic images moving in phase. Overtones, Fermi resonances, line widths, temperature, other conformers and sites, and coupling to groups that are held are all left out."], "after_the_step": {"moving_atoms": "BGe₂H₃", "modes_given": "11 of 18", "bands": [{"assignment": "antisymmetric B–H stretch of BH₂ on two Ge", "at": "B145", "modes": 1, "harmonic_per_cm": {"r²SCAN+rVV10": 2611, "rev-vdW-DF2": 2549, "PBEsol": 2547}, "with_anharmonicity_per_cm": 2507, "harmonic_with_D_per_cm": 1954, "normal_intensity_km_per_mol": {"r²SCAN+rVV10": 0.0, "rev-vdW-DF2": 0.0, "PBEsol": 0.0}, "in_plane_intensity_km_per_mol": {"PBEsol": 20}, "bond_Å": {"r²SCAN+rVV10": 1.198, "rev-vdW-DF2": 1.206, "PBEsol": 1.21}, "force_constant_eV_per_Å2": 21.3}, {"assignment": "symmetric B–H stretch of BH₂ on two Ge", "at": "B145", "modes": 1, "harmonic_per_cm": {"r²SCAN+rVV10": 2514, "rev-vdW-DF2": 2456, "PBEsol": 2450}, "with_anharmonicity_per_cm": 2411, "harmonic_with_D_per_cm": 1815, "normal_intensity_km_per_mol": {"r²SCAN+rVV10": 17, "rev-vdW-DF2": 16, "PBEsol": 12}, "in_plane_intensity_km_per_mol": {"PBEsol": 0.2}, "bond_Å": {"r²SCAN+rVV10": 1.198, "rev-vdW-DF2": 1.206, "PBEsol": 1.21}, "force_constant_eV_per_Å2": 21.3}, {"assignment": "Ge–H stretch of GeH on B, Ge and two Si", "at": "Ge11", "modes": 1, "harmonic_per_cm": {"r²SCAN+rVV10": 2010, "rev-vdW-DF2": 1910, "PBEsol": 1936}, "with_anharmonicity_per_cm": 1926, "harmonic_with_D_per_cm": 1431, "normal_intensity_km_per_mol": {"r²SCAN+rVV10": 10, "rev-vdW-DF2": 10, "PBEsol": 9.1}, "in_plane_intensity_km_per_mol": {"PBEsol": 88}, "bond_Å": {"r²SCAN+rVV10": 1.549, "rev-vdW-DF2": 1.566, "PBEsol": 1.56}, "force_constant_eV_per_Å2": 14.2}, {"assignment": "scissor of BH₂ on two Ge", "at": "B145", "modes": 1, "harmonic_per_cm": {"r²SCAN+rVV10": 1078, "rev-vdW-DF2": 1049, "PBEsol": 1017}, "harmonic_with_D_per_cm": 814, "normal_intensity_km_per_mol": {"r²SCAN+rVV10": 9.8, "rev-vdW-DF2": 9.9, "PBEsol": 6.3}, "in_plane_intensity_km_per_mol": {"PBEsol": 52}}, {"assignment": "wag of BH₂ on two Ge", "at": "B145", "modes": 1, "harmonic_per_cm": {"r²SCAN+rVV10": 760, "rev-vdW-DF2": 737, "PBEsol": 717}, "harmonic_with_D_per_cm": 608, "normal_intensity_km_per_mol": {"r²SCAN+rVV10": 1.5, "rev-vdW-DF2": 1.0, "PBEsol": 1.1}, "in_plane_intensity_km_per_mol": {"PBEsol": 16}}, {"assignment": "twist of BH₂ on two Ge", "at": "B145", "modes": 1, "harmonic_per_cm": {"r²SCAN+rVV10": 660, "rev-vdW-DF2": 636, "PBEsol": 635}, "harmonic_with_D_per_cm": 483, "normal_intensity_km_per_mol": {"r²SCAN+rVV10": 0.0, "rev-vdW-DF2": 0.0, "PBEsol": 0.0}, "in_plane_intensity_km_per_mol": {"PBEsol": 73}}, {"assignment": "rock of BH₂ on two Ge", "at": "B145", "share_percent": 79, "modes": 1, "harmonic_per_cm": {"r²SCAN+rVV10": 598, "rev-vdW-DF2": 578, "PBEsol": 557}, "harmonic_with_D_per_cm": 454, "normal_intensity_km_per_mol": {"r²SCAN+rVV10": 0.0, "rev-vdW-DF2": 0.0, "PBEsol": 0.0}, "in_plane_intensity_km_per_mol": {"PBEsol": 540}}, {"assignment": "Ge–B stretch of BH₂ on two Ge", "at": "B145", "share_percent": 74, "modes": 1, "harmonic_per_cm": {"r²SCAN+rVV10": 595, "rev-vdW-DF2": 573, "PBEsol": 581}, "harmonic_with_D_per_cm": 517, "normal_intensity_km_per_mol": {"r²SCAN+rVV10": 0.1, "rev-vdW-DF2": 0.1, "PBEsol": 0.4}, "in_plane_intensity_km_per_mol": {"PBEsol": 30}, "bond_Å": {"r²SCAN+rVV10": 1.98, "rev-vdW-DF2": 1.994, "PBEsol": 1.978}, "force_constant_eV_per_Å2": 11.8}, {"assignment": "bend of GeH on B, Ge and two Si", "at": "Ge11", "share_percent": 71, "modes": 2, "harmonic_per_cm": {"r²SCAN+rVV10": 548, "rev-vdW-DF2": 526, "PBEsol": 518}, "range_per_cm": [520, 552], "harmonic_with_D_per_cm": 394, "normal_intensity_km_per_mol": {"r²SCAN+rVV10": 0.3, "rev-vdW-DF2": 0.3, "PBEsol": 0.5}, "in_plane_intensity_km_per_mol": {"PBEsol": 190}}, {"assignment": "Ge–B stretch of BH₂ on two Ge", "at": "B145", "modes": 1, "harmonic_per_cm": {"r²SCAN+rVV10": 331, "rev-vdW-DF2": 327, "PBEsol": 367}, "harmonic_with_D_per_cm": 308, "normal_intensity_km_per_mol": {"r²SCAN+rVV10": 0.0, "rev-vdW-DF2": 0.0, "PBEsol": 0.0}, "in_plane_intensity_km_per_mol": {"PBEsol": 17}, "bond_Å": {"r²SCAN+rVV10": 2.217, "rev-vdW-DF2": 2.225, "PBEsol": 2.17}, "force_constant_eV_per_Å2": 3.0}], "agreement": "rev-vdW-DF2's wavenumbers lie a mean 3.1% below r²SCAN+rVV10's, and it agrees on the order of 9 of 9 pairs of bands 20 to 200 cm⁻¹ apart. PBEsol's wavenumbers lie a mean 2.8% below r²SCAN+rVV10's, and it agrees on the order of 9 of 9 pairs of bands 20 to 200 cm⁻¹ apart.", "positions_Å": "Ge11 7.94 7.69 13.87; Ge12 10.96 7.69 13.83; B145 9.64 7.68 15.30; H146 6.80 7.69 14.93; H147 9.50 8.72 15.88; H148 9.51 6.63 15.86"}, "difference_spectrum": {"about": "r²SCAN+rVV10's harmonic spectrum of the moving groups alone, after the step less before, for a field along the normal, with Gaussian lines 20 cm⁻¹ wide at half height. These are its largest peaks above 950 cm⁻¹ that come from the bands given, each as the km/mol of one line of the same height. A band that only shifts makes a loss beside a gain, though one of the two can be too low or too weak to be listed. Gases aren't included. Nor are any groups that were held, whose intensities can change by as much or more, as an adsorbate screens or turns them.", "peaks": [{"per_cm": 2514, "gain": 17, "mostly": "symmetric B–H stretch of BH₂ on two Ge"}, {"per_cm": 2010, "gain": 10, "mostly": "Ge–H stretch of GeH on B, Ge and two Si"}, {"per_cm": 1078, "gain": 9.8, "mostly": "scissor of BH₂ on two Ge"}]}, "notes": ["No bands were calculated before the step, where the reacting site has only bare atoms."], "run_times": ["r²SCAN+rVV10 relaxation in VASP, after a rough warm-up in PBEsol (148 atoms): 1,257 s on 32 vCPUs (AMD EPYC).", "r²SCAN+rVV10 force constants and dipole derivatives by finite differences in VASP, after a rough warm-up in PBEsol, 2 runs (148 atoms): 8,357 to 13,641 s each on 32 vCPUs (Intel Xeon).", "r²SCAN+rVV10 forces in two fields along the normal in VASP, after a rough warm-up in PBEsol (148 atoms): 802 s on 32 vCPUs (AMD EPYC).", "rev-vdW-DF2 relaxation in VASP, after a rough warm-up in PBEsol (148 atoms): 1,298 s on 16 vCPUs (AMD EPYC).", "rev-vdW-DF2 force constants and dipole derivatives by finite differences in VASP, after a rough warm-up in PBEsol (148 atoms): 12,800 s on 16 vCPUs (AMD EPYC).", "rev-vdW-DF2 forces in two fields along the normal in VASP, after a rough warm-up in PBEsol (148 atoms): 1,402 s on 16 vCPUs (AMD EPYC).", "PBEsol relaxation in VASP, after a rough warm-up in PBEsol (148 atoms): 1,628 s on 16 vCPUs (AMD EPYC).", "PBEsol force constants and dipole derivatives by finite differences in VASP, after a rough warm-up in PBEsol (148 atoms): 7,572 s on 16 vCPUs (AMD EPYC).", "PBEsol Born charges by perturbation theory in VASP, after a rough warm-up in PBEsol (148 atoms): 2,918 s on 16 vCPUs (Intel Xeon).", "PBEsol forces in two fields along the normal in VASP, after a rough warm-up in PBEsol (148 atoms): 695 s on 16 vCPUs (AMD EPYC)."]}